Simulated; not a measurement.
{"formula": "YScO2Se", "space_group": "P2_1/m", "property": "point defect", "of": {"defect": "Y vacancy"}, "method": {"name": "DD-RSH-CAM supercell at one k-point, with the atoms held where r²SCAN left them after a search in PBEsol, and corrected for its size", "program": "VASP 6.6.1, with our DFT code for the band gap and the permittivities, and pydefect 0.10.1 for the correction"}, "notes": ["Charges from +1 to −3 were calculated, in a supercell of 60 atoms whose images lie 10.1 Å apart. There, at one mean-value k-point, away from Γ, VASP relaxed 35 defect structures with PBEsol, and then, with r²SCAN, the best at each charge that the defect held. A relaxation stops, often at its first step in the second functional, once it is predicted to gain under 4 meV more in the first or 8 meV in the second, and that gain is counted. One that runs out of steps may have up to 50 meV left. The size correction (after Kumagai and Oba) uses a static permittivity of 11 to 21 by axis.", "VASP then ran DD-RSH-CAM on four of the defect's structures and on the perfect cell, with the atoms held. Those are the states that were stable in r²SCAN or might become so, and the hybrid hasn't tested any other charge. The valence-band top is the perfect cell's highest level, moved by r²SCAN's step from its k-point to the true top, and the gap of 3.8 eV is DD-RSH-CAM's by our DFT code. DD-RSH-CAM's share of exact exchange falls from 100% at short range to 19% at long range, which is the inverse of the crystal's electronic permittivity, and is half way between at 0.4 Å.", "Only the nearest neighbours are listed, so longer bonds may be left out.", "In our tests on nine oxides of Zn, Cd or main-group metals, DD-RSH-CAM's gap was always wider than the measured one, by 0.7 eV on average. So this gap may be too wide, and levels may lie nearer one edge or both than is given.", "The remaining notes are on the crystal's structure and ground state.", "The gap in r²SCAN is typically 20 to 30% too narrow, by our tests."], "caution": "Some of these results are doubtful; see the notes after them.", "values": {"host_band_gap_eV": 3.83, "stable_charges": null, "transition_levels": [{"charges": "+1/-1", "above_valence_band_eV": null, "below_conduction_band_eV": null}, {"charges": "-1/-3", "above_valence_band_eV": 1.25, "below_conduction_band_eV": 2.58}]}, "structure": {"cell": {"a": 6.378, "b": 3.935, "c": 7.322, "beta": 110.66}, "sites": [["Y", "2e", 0.1879, 0.25, 0.4343], ["Sc", "2e", 0.1562, 0.25, 0.9269], ["O", "2e", 0.9691, 0.25, 0.1038], ["O", "2e", 0.9861, 0.25, 0.6333], ["Se", "2e", 0.5328, 0.25, 0.2551]], "relaxed_in": "r²SCAN", "starting_structure": "a calculated one from the Alexandria database"}, "ground_state": {"method": "r²SCAN", "program": "our DFT code", "energy_above_hull_meV_per_atom": 5, "magnetic_order": "none"}, "notes_on_the_results": {"notes": ["As the Fermi level rises through the gap, the defect's charge seems to go from +1 to −1, then −3. (+1/−1) isn't settled: at a charge of 0, its hole might trap itself in so polar a crystal, and no distortion that would trap it was calculated. Whatever that state's energy, the charges +1 and −1 cross 0.91 eV above the valence-band top and 2.92 eV below the conduction-band bottom, so the acceptor level is at least that deep. The charge of +1 may not be stable at all, since the state at a charge of 0 may lie lower. (−1/−3) lies 1.25 eV above the valence-band top and 2.58 eV below the conduction-band bottom. It takes more than one electron at once (negative U), and there the charge −2 lies 0.28 eV higher.", "Counting from the valence-band top, the study from r²SCAN's energies, in HSE06's gap of 3.2 eV, has (+1/−1) unsettled at 0.54 eV; (−1/−2) unsettled at 0.65 eV; (−2/−3) at 0.93 eV. That puts (−2/−3) 2.31 eV below HSE06's conduction-band bottom. That study's energy at a charge of −2 isn't plain r²SCAN's, whose self-interaction tends to spread a carrier. The trapped hole's energy is taken from its orbital, as calculated in the same structure without that carrier.", "At a charge of −3, its 4 nearest O (at first 2.23 to 2.33 Å away) move by 0.1 to 0.3 Å outwards. At a charge of −1, its 4 nearest O (at first 2.23 to 2.33 Å away) move by 0.1 to 0.4 Å outwards, and two Se have formed a bond of 2.41 Å. At a charge of +1, one Se atom nearby moves 2.6 Å, into the empty site, and then has 2 Se at 2.38 Å.", "With self-interaction taken out, the study in r²SCAN traps a hole 0.93 eV from the valence-band top, at a charge of −2. Methods can differ by half an eV or more on such a carrier, even on one structure.", "At a charge of +1 at least one starting structure didn't settle, or rearranged the whole cell, and is left out. At a charge of −1 or above, the vacancy's holes can bond the anions around it in many ways. So further starting structures brought those anions together, or moved one towards the empty site. The most promising new structures, if any, were also relaxed in r²SCAN, and count where it finds them clearly lower. A still lower one isn't ruled out."], "on_the_method": {"known_error": "This sort of defect wasn't checked systematically, but donors' levels deeper than 0.1 eV were 0.4 eV from measured ones on average, and anion vacancies' 0.2 eV."}}, "run_times": {"this_property": ["Our DFT code, r²SCAN DFPT permittivity and Born charges with their ground state (10 atoms, 54 k-points, further k-points of its own for the field's response): 19 s on 16 vCPUs (AMD EPYC).", "Our DFT code, RPA@r²SCAN dielectric matrix at one q-point with its ground state (10 atoms, 4 k-points, 717 empty bands, 150 eV screening cutoff): 13 s on 16 vCPUs (AMD EPYC).", "Our DFT code, DD-RSH-CAM single point (10 atoms, 54 k-points): 57 s on 16 vCPUs (AMD EPYC).", "Our DFT code, DD-RSH-CAM's screened stand-in single point with band energies (10 atoms, 54 k-points, bands at 3 k-points): 69 s on 16 vCPUs (AMD EPYC).", "Our DFT code, r²SCAN single point (10 atoms, 54 k-points): 9 s on 4 vCPUs (AMD EPYC).", "Our DFT code, HSE06 single point with band energies (10 atoms, 54 k-points, bands at 3 k-points): 46 s on 16 vCPUs (AMD EPYC).", "Our DFT code, r²SCAN single point with band energies (10 atoms, 120 k-points, bands at 4 k-points): 12 s on 4 vCPUs (AMD EPYC).", "Our DFT code, r²SCAN DFPT Γ-point phonons, permittivity and Born charges with their ground state (10 atoms, 54 k-points, further k-points of its own for the field's response): 26 s on 16 vCPUs (AMD EPYC).", "pydefect, finite-size charge corrections, 51 runs: 2 to 6 s each on 4 vCPUs, summing to 2.3 min.", "Its runs, timed or not, include those on the perfect crystal, and the semilocal search for the defect's structures."]}}